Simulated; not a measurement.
{"formula": "NbB2", "space_group": "P6/mmm", "property": "relaxed structure and ground state", "method": {"name": "r²SCAN+rVV10", "program": "dft", "in_general": "The crystal is relaxed with density functional theory in a plane-wave PAW code, using r²SCAN+rVV10, with spin. That is r²SCAN, a meta-GGA functional, with the nonlocal rVV10 term for dispersion forces. DFT starts from a learned potential's guess (PET-MAD or PET-OMat) where that lies near the starting structure, and from the starting structure too where the guess goes far. A few collinear magnetic orders are tried wherever a moment survives, and the relaxation keeps the starting symmetry unless such an order lowers it. All this is at 0 K, for perfectly ordered crystals, without zero-point energy, spin–orbit coupling or a Hubbard U."}, "values": {"volume_Å3_per_atom": 9.2, "density_g_per_cm3": 6.89, "formation_energy_eV_per_atom": -0.771, "cohesive_energy_eV_per_atom": 7.23, "band_gap_eV": 0.0, "magnetic_order": "none"}, "structure": {"cell": {"a": 3.1, "c": 3.315}, "sites": [["Nb", "1a", 0, 0, 0], ["B", "2d", "1/3", "2/3", 0.5]], "relaxed_in": "r²SCAN+rVV10", "starting_structure": "a calculated one from the Materials Project", "before_relaxation": {"space_group": "P6/mmm", "cell": {"a": 3.111, "c": 3.345}, "sites": [["Nb", "1a", 0, 0, 0], ["B", "2d", "1/3", "2/3", 0.5]]}}, "notes_on_the_results": {"notes": ["Relaxed NbB₂: space group P6/mmm, 3 atoms in the primitive cell, 9.20 Å³ per atom, 6.89 g/cm³", "Neighbours: Nb has 12 B at 2.44 Å and 8 Nb (6 at 3.10 and 2 at 3.32 Å). B has 3 B at 1.79 Å and 6 Nb at 2.44 Å.", "Formation energy: −0.771 eV per atom, from bcc Nb (space group Im-3m) and α-rhombohedral B (space group R-3m).", "Cohesive energy: 7.23 eV per atom, from free atoms. The elements' own are Nb 6.77, B 6.30. The calculated values leave out spin–orbit coupling.", "Magnetism: no moments. No lower state came from starting with parallel spins.", "Band gap (r²SCAN+rVV10): none, so it is a metal. The density of states at the Fermi level, averaged over about 0.1 eV, is 0.33 per eV per atom."]}, "run_times": {"this_calculation": ["r²SCAN+rVV10 single point, 4 runs (3 atoms): from 2 s (448 k-points, spin-polarised) to 3 s (11×11×11 k-mesh, spin-polarised, light settings) on 4 vCPUs (AMD EPYC), summing to 11 s.", "r²SCAN+rVV10 relaxation (3 atoms, 1,584 k-points, 6 steps): 3 s on 4 vCPUs (AMD EPYC).", "r²SCAN+rVV10 relaxation (3 atoms, 8,820 k-points, 6 steps): 5 s on 16 vCPUs (AMD EPYC).", "r²SCAN+rVV10 single point with band energies (3 atoms, 2,028 k-points, bands at 540 k-points): 3 s on 4 vCPUs (AMD EPYC).", "Together these used 2.5 vCPU-minutes."]}}